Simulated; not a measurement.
{"material": "NbC on H-terminated diamond(110)", "family": "contacts to diamond", "design": {"semiconductor": "diamond", "face": "(110)", "contact": "NbC", "termination": "H"}, "name": "NbC on H-terminated diamond(110)", "semiconductor": "diamond", "semiconductor_face": "(110)", "contact": "NbC", "contact_structure": "rock salt", "contact_space_group": "Fm-3m", "spin": "none, so any magnetic order is left out", "terminating_element": "H", "segregated_element": null, "method": "Periodic cells of alternating semiconductor and contact, each with two interfaces and its own orientation of the contact, which takes the strain. The learned potential PET-MAD chose each cell's endings and arrangement. Our DFT code then relaxed all but the semiconductor's middle in r²SCAN (PAW, 480 eV). A barrier joins r²SCAN's Fermi level to the bulk's HSE06 band edges through the electrostatic potential in that middle, with spin–orbit coupling in the valence edge. It and the interface energy are means of the cell's two interfaces. The interface energy is against the bulk semiconductor and the strained contact, whose strain energy is the learned potential's, at the chemical potentials given, which are in the middle of any range that is left free, and against the pure element for any added atoms. That with no reservoir has each cell at the potentials that favour it least, of those that the two crystals allow. A relaxation has settled once its forces are under 0.12 eV/Å and the next step promises under 0.03 eV, or once they are under 0.35 eV/Å and two steps have gained under 0.03 eV.", "check_against_measurements": {"summary": "This method failed its comparison with measurements on such contacts. Against published hole barriers of 38 contacts on bare or terminated diamond, it was 0.62 eV off (root mean square), and 0.31 eV too high on average. The difference between two contacts or terminations was 0.66 eV off, which ties with the 0.67 eV of predicting none. Compounds and interface energies are unchecked. That comparison came before terminated faces were made to keep their order, and a rerun of most of those cases was no better. The calculated gap is 5.30 eV, against a measured 5.47 (as quoted by Baumann and Nemanich, Journal of Applied Physics 83, 2072, 1998). So these values are this method's, and aren't known to be a real contact's.", "properties": {}}, "notes": ["every interface is clean and at 0 K; the search lets the outer 3 to 4 Å of each crystal mix, which for a reactive metal can take up most or all of the contact, as that may be only 11 Å thick", "the search is short and can miss the lowest arrangement, and the barriers have no image lowering or band bending", "the k-mesh is shifted to leave out the zone's centre, so states at a band's very edge aren't sampled; a negative barrier means that the Fermi level lies in the band, and its size is rough", "VASP supplied the band edges' small steps from the k-mesh to the true extrema, and the spin–orbit shift", "each face has one terminating atom for each of its outer atoms, and the search favoured arrangements that keep that layer on it under the contact"], "caution": "Some of these results are doubtful; see the notes after them.", "electron_barrier_eV": 4.88, "hole_barrier_eV": 0.41, "hse06_band_gap_eV": 5.3, "interface_energy_J_per_m2": 1.16, "interface_energy_with_no_reservoir_J_per_m2": 1.16, "values_are": "means over the cells", "cells_without_a_result": 0, "barrier_standard_error_eV": 0.1, "barrier_standard_error_is": "from the 0.14 eV by which such a contact's cells usually scatter", "chemical_potentials_against_the_elements_eV": {"C": 0.0, "Nb": -1.39}, "cells": [{"contact_face": "(100)", "contact_strains_percent": [6.6, 0.5], "area_angstrom2": 53.8, "formula": "C198H24Nb30", "electron_barrier_eV": 4.87, "hole_barrier_eV": 0.42, "interface_energy_J_per_m2": 0.9, "rough_electron_barriers_at_the_semiconductors_upper_and_lower_faces_from_the_field_in_its_middle_eV": [4.96, 4.79], "k_mesh": [4, 4, 1], "largest_force_eV_per_angstrom": 0.095, "relaxation_settled": true, "thickest_mixed_layer_angstrom": 0.0, "contact_atoms": 60, "contact_atoms_over_3.6_angstrom_from_the_semiconductors": 60, "structure_from_the_learned_potential": {"lattice_angstrom": [[0.0, 7.121, 0.0], [-7.553, 0.0, 0.0], [2.097, -0.915, 36.248]], "species": ["C", "C", "C", "C", "C", "Nb", "Nb", "Nb", "Nb", "Nb", "Nb", "Nb", "Nb", "Nb", "Nb", "C", "C", "C", "C", "C", "H", "H", "H", "H", "H", "H", "H", "H", "H", "H", "H", "H", "C", "C", "C", "C", "C", "C", "C", "C", "C", "C", "C", "C", "C", "C", "C", "C", "C", "C", "C", "C", "C", "C", "C", "C", "C", "C", "C", "C", "C", "C", "C", "C", "C", "C", "C", "C", "C", "C", "C", "C", "C", "C", "C", "C", "C", "C", "C", "C", "C", "C", "C", "C", "C", "C", "C", "C", "C", "C", "C", "C", "C", "C", "C", "C", "C", "C", "C", "C", "C", "C", "C", "C", "C", "C", "C", "C", "C", "C", "C", "C", "C", "C", "C", "C", "C", "C", "C", "C", "C", "C", "C", "C", "C", "C", "C", "C", "C", "C", "C", "C", "C", "C", "C", "C", "C", "C", "C", "C", "C", "C", "C", "C", "C", "C", "C", "C", "C", "C", "C", "C", "C", "C", "C", "C", "C", "C", "C", "C", "C", "C", "C", "C", "C", "C", "C", "C", "C", "C", "C", "C", "C", "C", "C", "C", "C", "C", "C", "C", "C", "C", "C", "C", "C", "C", "C", "C", "C", "C", "C", "C", "C", "C", "C", "C", "C", "C", "C", "C", "H", "H", "H", "H", "H", "H", "H", "H", "H", "H", "H", "H", "C", "C", "C", "C", "C", "Nb", "Nb", "Nb", "Nb", "Nb", "Nb", "Nb", "Nb", "Nb", "Nb", "C", "C", "C", "C", "C", "Nb", "Nb", "Nb", "Nb", "Nb", "C", "C", "C", "C", "C", "Nb", "Nb", "Nb", "Nb", "Nb", "C", "C", "C", "C", "C"], "cartesian_positions_angstrom": [[-2.73, 1.434, -15.739], [-1.22, 5.706, -15.739], [-4.241, 4.282, -15.739], [-5.752, 7.13, -15.74], [-7.262, 2.857, -15.74], [-4.995, 2.147, -15.813], [-6.507, 4.996, -15.814], [-3.484, 6.421, -15.812], [-1.975, 3.572, -15.812], [-0.465, 0.723, -15.812], [-2.733, 1.437, -13.71], [-1.219, 5.708, -13.71], [-4.244, 4.285, -13.712], [-5.752, 7.132, -13.712], [-7.263, 2.86, -13.712], [-6.504, 4.992, -13.504], [-0.46, 0.72, -13.502], [-1.97, 3.57, -13.502], [-4.993, 2.143, -13.508], [-3.485, 6.418, -13.505], [-1.266, 1.197, -10.327], [-3.777, 1.205, -10.335], [-1.269, 4.758, -10.326], [-5.044, 3.242, -10.325], [-6.302, 1.204, -10.334], [-3.772, 4.757, -10.327], [-2.517, 3.237, -10.334], [-0.004, 3.253, -10.323], [-5.037, 6.803, -10.326], [-7.554, 6.808, -10.327], [-6.298, 4.766, -10.329], [-2.52, 6.806, -10.325], [-1.265, 1.795, -9.412], [-1.265, 5.359, -9.411], [-5.044, 2.648, -9.408], [-2.523, 2.651, -9.412], [-3.782, 1.798, -9.415], [-6.303, 1.796, -9.414], [-7.558, 6.213, -9.41], [-7.56, 2.651, -9.409], [-5.043, 6.21, -9.406], [-3.782, 5.359, -9.413], [-2.523, 6.211, -9.409], [-6.301, 5.357, -9.411], [-1.262, 0.891, -8.177], [-5.041, 3.563, -8.181], [-1.266, 4.45, -8.179], [-7.557, 0.004, -8.181], [-5.037, 0.006, -8.182], [-2.524, 3.563, -8.182], [-3.777, 0.889, -8.182], [-7.562, 3.564, -8.182], [-2.518, 0.004, -8.182], [-3.784, 4.449, -8.183], [-6.297, 0.888, -8.182], [-6.301, 4.447, -8.18], [-1.262, 5.341, -6.918], [-1.263, 1.782, -6.917], [-3.78, 5.342, -6.923], [-5.037, 6.236, -6.921], [-3.78, 1.777, -6.919], [-6.295, 5.341, -6.92], [-6.297, 1.78, -6.92], [-5.037, 2.672, -6.922], [-2.523, 2.674, -6.921], [-7.556, 6.233, -6.921], [-2.521, 6.235, -6.921], [-7.556, 2.673, -6.922], [-3.779, 0.889, -5.663], [-2.52, 3.556, -5.66], [-1.259, 4.448, -5.661], [-6.298, 0.888, -5.664], [-1.262, 0.889, -5.663], [-5.038, -0.002, -5.659], [-2.52, -0.002, -5.662], [-7.552, 3.557, -5.663], [-5.035, 3.558, -5.663], [-6.294, 4.45, -5.662], [-3.776, 4.452, -5.665], [-7.556, -0.002, -5.662], [0.001, 2.67, -4.404], [-2.517, 2.67, -4.402], [-2.518, 6.232, -4.406], [-5.036, 2.669, -4.404], [-3.775, 1.779, -4.406], [-7.554, 6.232, -4.405], [-1.259, 1.78, -4.406], [-5.034, 6.228, -4.402], [-1.26, 5.342, -4.405], [-3.774, 5.34, -4.405], [-6.295, 1.777, -4.407], [-6.296, 5.342, -4.406], [0.0, 0.0, -3.147], [-1.259, 4.451, -3.147], [0.0, 3.561, -3.147], [-1.259, 0.89, -3.147], [-5.036, 0.0, -3.147], [-6.294, 4.451, -3.147], [-5.036, 3.561, -3.147], [-6.294, 0.89, -3.147], [-2.518, 0.0, -3.147], [-3.777, 4.451, -3.147], [-2.518, 3.561, -3.147], [-3.777, 0.89, -3.147], [-6.294, 1.78, -1.888], [0.0, 6.231, -1.888], [-6.294, 5.341, -1.888], [0.0, 2.67, -1.888], [-3.777, 1.78, -1.888], [-5.036, 6.231, -1.888], [-3.777, 5.341, -1.888], [-5.036, 2.67, -1.888], [-1.259, 1.78, -1.888], [-2.518, 6.231, -1.888], [-1.259, 5.341, -1.888], [-2.518, 2.67, -1.888], [-5.036, 3.561, -0.629], [-6.294, 0.89, -0.629], [-5.036, 0.0, -0.629], [-6.294, 4.451, -0.629], [-2.518, 3.561, -0.629], [-3.777, 0.89, -0.629], [-2.518, 0.0, -0.629], [-3.777, 4.451, -0.629], [0.0, 3.561, -0.629], [-1.259, 0.89, -0.629], [0.0, 0.0, -0.629], [-1.259, 4.451, -0.629], [-3.777, 5.341, 0.629], [-5.036, 2.67, 0.629], [-3.777, 1.78, 0.629], [-5.036, 6.231, 0.629], [-1.259, 5.341, 0.629], [-2.518, 2.67, 0.629], [-1.259, 1.78, 0.629], [-2.518, 6.231, 0.629], [-6.294, 5.341, 0.629], [-7.553, 2.67, 0.629], [-6.294, 1.78, 0.629], [-7.553, 6.231, 0.629], [-2.518, 0.0, 1.888], [-3.777, 4.451, 1.888], [-2.518, 3.561, 1.888], [-3.777, 0.89, 1.888], [0.0, 0.0, 1.888], [-1.259, 4.451, 1.888], [0.0, 3.561, 1.888], [-1.259, 0.89, 1.888], [-5.036, 0.0, 1.888], [-6.294, 4.451, 1.888], [-5.036, 3.561, 1.888], [-6.294, 0.89, 1.888], [-1.259, 1.78, 3.147], [-2.518, 6.231, 3.147], [-1.259, 5.341, 3.147], [-2.518, 2.67, 3.147], [-6.294, 1.78, 3.147], [-7.553, 6.231, 3.147], [-6.294, 5.341, 3.147], [-7.553, 2.67, 3.147], [-3.777, 1.78, 3.147], [-5.036, 6.231, 3.147], [-3.777, 5.341, 3.147], [-5.036, 2.67, 3.147], [-5.032, 0.003, 4.403], [-5.028, 3.562, 4.404], [-2.509, 3.56, 4.406], [-7.552, 0.002, 4.404], [-2.516, 0.003, 4.404], [-1.251, 4.452, 4.406], [0.008, 3.56, 4.406], [-3.768, 4.451, 4.406], [-6.287, 4.451, 4.405], [-6.292, 0.89, 4.406], [-1.257, 0.892, 4.405], [-3.774, 0.892, 4.405], [-1.248, 5.348, 5.662], [-2.509, 6.23, 5.659], [-5.027, 6.23, 5.661], [-2.509, 2.669, 5.665], [-5.027, 2.668, 5.66], [-7.546, 2.668, 5.662], [0.012, 6.231, 5.66], [-1.251, 1.782, 5.665], [-6.287, 1.784, 5.662], [-3.768, 5.345, 5.664], [-6.285, 5.344, 5.662], [-3.768, 1.784, 5.663], [-1.247, 4.436, 6.887], [-7.543, 3.581, 6.888], [-6.28, 0.871, 6.888], [-1.247, 0.869, 6.892], [-3.764, 0.873, 6.89], [-5.022, 0.016, 6.892], [-2.503, 3.579, 6.895], [-2.507, 0.017, 6.889], [-6.285, 4.435, 6.892], [-3.764, 4.433, 6.893], [-5.026, 3.582, 6.889], [0.013, 0.017, 6.89], [-7.539, 2.98, 7.8], [-1.246, 5.032, 7.802], [-6.276, 1.471, 7.799], [-1.249, 1.469, 7.804], [-5.022, 6.537, 7.804], [-2.505, 2.982, 7.809], [-3.766, 1.472, 7.804], [-2.506, 6.538, 7.801], [-6.282, 5.032, 7.806], [-5.023, 2.984, 7.803], [-3.765, 5.034, 7.806], [0.008, 6.538, 7.802], [-5.162, 1.944, 11.558], [-3.652, 6.217, 11.558], [-0.63, 0.52, 11.561], [-2.141, 3.369, 11.56], [-6.672, 4.792, 11.561], [-4.407, 4.084, 11.76], [-7.429, 2.66, 11.761], [-1.386, 5.509, 11.761], [-2.897, 1.235, 11.76], [-5.917, 6.934, 11.761], [-5.163, 1.946, 13.86], [-3.654, 6.219, 13.86], [-6.674, 4.795, 13.862], [-2.144, 3.37, 13.862], [-0.633, 0.522, 13.862], [-7.43, 2.657, 13.795], [-4.409, 4.081, 13.795], [-1.387, 5.505, 13.795], [-2.898, 1.232, 13.796], [-5.92, 6.93, 13.796], [-1.388, 5.508, 16.027], [-7.43, 2.66, 16.027], [-5.92, 6.932, 16.027], [-4.409, 4.084, 16.026], [-2.898, 1.235, 16.026], [-5.165, 1.944, 16.056], [-3.654, 6.217, 16.056], [-2.143, 3.368, 16.057], [-0.633, 0.52, 16.057], [-6.675, 4.793, 16.057], [-2.142, 3.371, 18.273], [-0.632, 0.523, 18.273], [-6.676, 4.796, 18.274], [-5.164, 1.947, 18.273], [-3.654, 6.22, 18.272], [-5.92, 6.927, 18.246], [-4.41, 4.079, 18.245], [-2.899, 1.231, 18.245], [-1.389, 5.503, 18.246], [-7.431, 2.655, 18.246]]}, "structure_relaxed_in_r2scan": {"lattice_angstrom": [[0.0, 7.121, 0.0], [-7.553, 0.0, 0.0], [2.089, -0.913, 35.818]], "species": ["C", "C", "C", "C", "C", "Nb", "Nb", "Nb", "Nb", "Nb", "Nb", "Nb", "Nb", "Nb", "Nb", "C", "C", "C", "C", "C", "H", "H", "H", "H", "H", "H", "H", "H", "H", "H", "H", "H", "C", "C", "C", "C", "C", "C", "C", "C", "C", "C", "C", "C", "C", "C", "C", "C", "C", "C", "C", "C", "C", "C", "C", "C", "C", "C", "C", "C", "C", "C", "C", "C", "C", "C", "C", "C", "C", "C", "C", "C", "C", "C", "C", "C", "C", "C", "C", "C", "C", "C", "C", "C", "C", "C", "C", "C", "C", "C", "C", "C", "C", "C", "C", "C", "C", "C", "C", "C", "C", "C", "C", "C", "C", "C", "C", "C", "C", "C", "C", "C", "C", "C", "C", "C", "C", "C", "C", "C", "C", "C", "C", "C", "C", "C", "C", "C", "C", "C", "C", "C", "C", "C", "C", "C", "C", "C", "C", "C", "C", "C", "C", "C", "C", "C", "C", "C", "C", "C", "C", "C", "C", "C", "C", "C", "C", "C", "C", "C", "C", "C", "C", "C", "C", "C", "C", "C", "C", "C", "C", "C", "C", "C", "C", "C", "C", "C", "C", "C", "C", "C", "C", "C", "C", "C", "C", "C", "C", "C", "C", "C", "C", "C", "C", "C", "C", "C", "C", "C", "H", "H", "H", "H", "H", "H", "H", "H", "H", "H", "H", "H", "C", "C", "C", "C", "C", "Nb", "Nb", "Nb", "Nb", "Nb", "Nb", "Nb", "Nb", "Nb", "Nb", "C", "C", "C", "C", "C", "Nb", "Nb", "Nb", "Nb", "Nb", "C", "C", "C", "C", "C", "Nb", "Nb", "Nb", "Nb", "Nb", "C", "C", "C", "C", "C"], "cartesian_positions_angstrom": [[-2.722, 1.434, -15.463], [-1.211, 5.706, -15.462], [-4.233, 4.282, -15.463], [-5.743, 7.13, -15.463], [-7.254, 2.857, -15.463], [-4.986, 2.145, -15.525], [-6.501, 4.994, -15.525], [-3.474, 6.417, -15.525], [-1.967, 3.57, -15.525], [-0.459, 0.722, -15.525], [-2.724, 1.434, -13.416], [-1.21, 5.705, -13.415], [-4.234, 4.283, -13.416], [-5.743, 7.13, -13.416], [-7.254, 2.856, -13.415], [-6.498, 4.994, -13.269], [-0.455, 0.721, -13.268], [-1.967, 3.57, -13.269], [-4.989, 2.145, -13.27], [-3.479, 6.419, -13.27], [-1.258, 1.206, -10.337], [-3.782, 1.207, -10.338], [-1.262, 4.763, -10.337], [-5.04, 3.24, -10.339], [-6.293, 1.208, -10.336], [-3.774, 4.766, -10.339], [-2.515, 3.243, -10.338], [-0.0, 3.246, -10.338], [-5.032, 6.803, -10.336], [-7.552, 6.806, -10.335], [-6.296, 4.771, -10.338], [-2.523, 6.803, -10.338], [-1.261, 1.798, -9.418], [-1.26, 5.36, -9.419], [-5.036, 2.652, -9.418], [-2.518, 2.653, -9.419], [-3.777, 1.8, -9.418], [-6.293, 1.799, -9.418], [-7.552, 6.212, -9.417], [-7.553, 2.649, -9.418], [-5.036, 6.21, -9.415], [-3.776, 5.36, -9.419], [-2.519, 6.213, -9.42], [-6.295, 5.358, -9.418], [-1.259, 0.889, -8.186], [-5.036, 3.564, -8.188], [-1.259, 4.449, -8.188], [-7.554, 0.004, -8.187], [-5.036, 0.006, -8.188], [-2.518, 3.565, -8.188], [-3.776, 0.888, -8.187], [-7.554, 3.565, -8.189], [-2.517, 0.004, -8.189], [-3.777, 4.448, -8.189], [-6.296, 0.888, -8.187], [-6.294, 4.448, -8.186], [-1.26, 5.341, -6.925], [-1.259, 1.782, -6.924], [-3.777, 5.341, -6.926], [-5.035, 6.232, -6.926], [-3.778, 1.781, -6.925], [-6.294, 5.341, -6.924], [-6.294, 1.78, -6.925], [-5.036, 2.672, -6.925], [-2.518, 2.671, -6.926], [-7.554, 6.231, -6.926], [-2.518, 6.233, -6.926], [-7.552, 2.671, -6.926], [-3.776, 0.889, -5.668], [-2.518, 3.56, -5.666], [-1.259, 4.45, -5.666], [-6.294, 0.888, -5.667], [-1.258, 0.89, -5.667], [-5.035, -0.001, -5.666], [-2.517, -0.0, -5.666], [-7.554, 3.561, -5.667], [-5.036, 3.561, -5.666], [-6.295, 4.45, -5.666], [-3.776, 4.45, -5.667], [-7.553, -0.001, -5.667], [0.001, 2.67, -4.407], [-2.518, 2.67, -4.407], [-2.518, 6.231, -4.407], [-5.036, 2.671, -4.407], [-3.777, 1.78, -4.408], [-7.553, 6.23, -4.407], [-1.259, 1.78, -4.408], [-5.035, 6.23, -4.407], [-1.259, 5.341, -4.408], [-3.776, 5.341, -4.408], [-6.294, 1.78, -4.409], [-6.294, 5.341, -4.407], [0.0, 0.0, -3.147], [-1.259, 4.451, -3.147], [0.0, 3.561, -3.147], [-1.259, 0.89, -3.147], [-5.036, 0.0, -3.147], [-6.294, 4.451, -3.147], [-5.036, 3.561, -3.147], [-6.294, 0.89, -3.147], [-2.518, 0.0, -3.147], [-3.777, 4.451, -3.147], [-2.518, 3.561, -3.147], [-3.777, 0.89, -3.147], [-6.294, 1.78, -1.888], [0.0, 6.231, -1.888], [-6.294, 5.341, -1.888], [0.0, 2.67, -1.888], [-3.777, 1.78, -1.888], [-5.036, 6.231, -1.888], [-3.777, 5.341, -1.888], [-5.036, 2.67, -1.888], [-1.259, 1.78, -1.888], [-2.518, 6.231, -1.888], [-1.259, 5.341, -1.888], [-2.518, 2.67, -1.888], [-5.036, 3.561, -0.629], [-6.294, 0.89, -0.629], [-5.036, 0.0, -0.629], [-6.294, 4.451, -0.629], [-2.518, 3.561, -0.629], [-3.777, 0.89, -0.629], [-2.518, 0.0, -0.629], [-3.777, 4.451, -0.629], [0.0, 3.561, -0.629], [-1.259, 0.89, -0.629], [0.0, 0.0, -0.629], [-1.259, 4.451, -0.629], [-3.777, 5.341, 0.629], [-5.036, 2.67, 0.629], [-3.777, 1.78, 0.629], [-5.036, 6.231, 0.629], [-1.259, 5.341, 0.629], [-2.518, 2.67, 0.629], [-1.259, 1.78, 0.629], [-2.518, 6.231, 0.629], [-6.294, 5.341, 0.629], [-7.553, 2.67, 0.629], [-6.294, 1.78, 0.629], [-7.553, 6.231, 0.629], [-2.518, 0.0, 1.888], [-3.777, 4.451, 1.888], [-2.518, 3.561, 1.888], [-3.777, 0.89, 1.888], [0.0, 0.0, 1.888], [-1.259, 4.451, 1.888], [0.0, 3.561, 1.888], [-1.259, 0.89, 1.888], [-5.036, 0.0, 1.888], [-6.294, 4.451, 1.888], [-5.036, 3.561, 1.888], [-6.294, 0.89, 1.888], [-1.259, 1.78, 3.147], [-2.518, 6.231, 3.147], [-1.259, 5.341, 3.147], [-2.518, 2.67, 3.147], [-6.294, 1.78, 3.147], [-7.553, 6.231, 3.147], [-6.294, 5.341, 3.147], [-7.553, 2.67, 3.147], [-3.777, 1.78, 3.147], [-5.036, 6.231, 3.147], [-3.777, 5.341, 3.147], [-5.036, 2.67, 3.147], [-5.036, -0.0, 4.407], [-5.036, 3.56, 4.408], [-2.518, 3.56, 4.408], [-7.553, -0.0, 4.407], [-2.518, -0.0, 4.407], [-1.259, 4.451, 4.407], [-0.0, 3.56, 4.407], [-3.777, 4.451, 4.408], [-6.294, 4.451, 4.407], [-6.294, 0.891, 4.407], [-1.259, 0.892, 4.407], [-3.776, 0.891, 4.407], [-1.259, 5.344, 5.67], [-2.518, 6.228, 5.67], [-5.035, 6.228, 5.67], [-2.518, 2.667, 5.671], [-5.035, 2.667, 5.671], [-7.553, 2.668, 5.671], [0.0, 6.228, 5.67], [-1.259, 1.784, 5.67], [-6.294, 1.783, 5.67], [-3.776, 5.344, 5.671], [-6.294, 5.344, 5.67], [-3.776, 1.783, 5.67], [-1.258, 4.432, 6.902], [-7.553, 3.579, 6.903], [-6.293, 0.873, 6.902], [-1.259, 0.872, 6.902], [-3.777, 0.873, 6.902], [-5.035, 0.019, 6.901], [-2.516, 3.578, 6.903], [-2.518, 0.02, 6.9], [-6.294, 4.432, 6.901], [-3.776, 4.431, 6.901], [-5.035, 3.579, 6.903], [0.001, 0.02, 6.9], [-7.553, 2.987, 7.822], [-1.258, 5.025, 7.82], [-6.293, 1.466, 7.819], [-1.258, 1.465, 7.819], [-5.033, 6.546, 7.818], [-2.514, 2.988, 7.821], [-3.779, 1.468, 7.819], [-2.519, 6.549, 7.818], [-6.295, 5.023, 7.819], [-5.037, 2.986, 7.82], [-3.774, 5.025, 7.818], [0.0, 6.55, 7.819], [-5.166, 1.946, 11.443], [-3.654, 6.218, 11.443], [-0.633, 0.521, 11.444], [-2.142, 3.369, 11.444], [-6.677, 4.794, 11.443], [-4.41, 4.082, 11.591], [-7.432, 2.658, 11.592], [-1.387, 5.504, 11.592], [-2.898, 1.232, 11.592], [-5.922, 6.931, 11.592], [-5.164, 1.945, 13.703], [-3.656, 6.218, 13.703], [-6.673, 4.793, 13.703], [-2.147, 3.37, 13.704], [-0.633, 0.521, 13.703], [-7.431, 2.657, 13.638], [-4.41, 4.082, 13.638], [-1.388, 5.505, 13.638], [-2.899, 1.233, 13.638], [-5.921, 6.93, 13.638], [-1.388, 5.506, 15.874], [-7.43, 2.657, 15.874], [-5.92, 6.93, 15.874], [-4.409, 4.081, 15.874], [-2.9, 1.233, 15.874], [-5.165, 1.946, 15.913], [-3.654, 6.218, 15.913], [-2.143, 3.369, 15.913], [-0.633, 0.521, 15.913], [-6.676, 4.794, 15.913], [-2.143, 3.369, 18.122], [-0.632, 0.521, 18.123], [-6.677, 4.794, 18.123], [-5.164, 1.945, 18.122], [-3.654, 6.218, 18.122], [-5.919, 6.93, 18.083], [-4.409, 4.082, 18.083], [-2.899, 1.233, 18.082], [-1.389, 5.506, 18.083], [-7.43, 2.657, 18.083]]}}, {"contact_face": "(110)", "contact_strains_percent": [-2.7, -2.7], "area_angstrom2": 26.9, "formula": "C104H12Nb14", "electron_barrier_eV": 4.89, "hole_barrier_eV": 0.41, "interface_energy_J_per_m2": 1.42, "k_mesh": [6, 4, 1], "largest_force_eV_per_angstrom": 0.102, "relaxation_settled": true, "thickest_mixed_layer_angstrom": 0.0, "contact_atoms": 28, "contact_atoms_over_3.6_angstrom_from_the_semiconductors": 25, "structure_from_the_learned_potential": {"lattice_angstrom": [[2.518, 3.561, 0.0], [-5.035, 3.561, 0.0], [-2.83, 1.043, 35.855]], "species": ["Nb", "C", "C", "Nb", "Nb", "Nb", "C", "C", "Nb", "C", "H", "H", "H", "H", "H", "H", "C", "C", "C", "C", "C", "C", "C", "C", "C", "C", "C", "C", "C", "C", "C", "C", "C", "C", "C", "C", "C", "C", "C", "C", "C", "C", "C", "C", "C", "C", "C", "C", "C", "C", "C", "C", "C", "C", "C", "C", "C", "C", "C", "C", "C", "C", "C", "C", "C", "C", "C", "C", "C", "C", "C", "C", "C", "C", "C", "C", "C", "C", "C", "C", "C", "C", "C", "C", "C", "C", "C", "C", "C", "C", "C", "C", "C", "C", "C", "C", "C", "C", "C", "C", "C", "C", "C", "C", "C", "C", "H", "H", "H", "H", "H", "H", "C", "Nb", "C", "C", "Nb", "Nb", "Nb", "C", "C", "Nb", "Nb", "Nb", "C", "C", "Nb", "Nb", "C", "C"], "cartesian_positions_angstrom": [[-0.993, 1.08, -14.934], [-2.251, 4.637, -14.824], [0.269, 2.857, -14.816], [-3.506, 2.857, -14.726], [-3.568, 5.567, -13.337], [-0.932, 3.703, -13.323], [-4.756, 3.736, -13.167], [-2.266, 1.975, -13.157], [-0.987, 1.072, -11.867], [0.261, 2.859, -11.683], [-1.267, 5.034, -9.066], [-0.011, 2.996, -9.067], [-2.529, 2.989, -9.065], [-3.794, 5.038, -9.064], [-1.272, 1.484, -9.057], [-2.534, 6.541, -9.061], [-1.274, 4.44, -8.148], [-2.53, 3.584, -8.147], [-0.018, 3.583, -8.146], [-3.789, 4.436, -8.151], [-0.012, 0.022, -8.146], [1.244, 4.429, -8.143], [-2.528, 2.672, -6.917], [-1.268, 5.349, -6.918], [-1.269, 1.789, -6.919], [-2.529, 6.228, -6.92], [-0.008, 2.67, -6.919], [-3.787, 5.343, -6.918], [-5.044, 3.561, -5.663], [1.25, 4.449, -5.664], [-2.524, 3.564, -5.661], [-0.013, 3.564, -5.662], [-3.784, 4.451, -5.66], [-1.268, 4.458, -5.66], [-1.264, 1.779, -4.407], [-2.52, 6.232, -4.406], [1.255, 1.783, -4.404], [-0.006, 2.672, -4.408], [-2.521, 2.673, -4.406], [-1.26, 5.344, -4.401], [-2.518, 3.561, -3.147], [-1.259, 4.451, -3.147], [-2.518, 7.121, -3.147], [-3.777, 4.451, -3.147], [0.0, 3.561, -3.147], [-1.259, 0.89, -3.147], [-1.259, 5.341, -1.888], [-2.518, 2.67, -1.888], [-3.777, 5.341, -1.888], [-2.518, 6.231, -1.888], [-1.259, 1.78, -1.888], [0.0, 2.67, -1.888], [-2.518, 3.561, -0.629], [-1.259, 4.451, -0.629], [-2.518, 7.121, -0.629], [-3.777, 4.451, -0.629], [0.0, 3.561, -0.629], [1.259, 4.451, -0.629], [-1.259, 5.341, 0.629], [-2.518, 2.67, 0.629], [-3.777, 5.341, 0.629], [-2.518, 6.231, 0.629], [-1.259, 1.78, 0.629], [0.0, 2.67, 0.629], [-2.518, 3.561, 1.888], [-1.259, 4.451, 1.888], [-2.518, 7.121, 1.888], [-3.777, 4.451, 1.888], [0.0, 3.561, 1.888], [1.259, 4.451, 1.888], [-1.259, 5.341, 3.147], [-2.518, 2.67, 3.147], [-3.777, 5.341, 3.147], [-2.518, 6.231, 3.147], [-1.259, 1.78, 3.147], [0.0, 2.67, 3.147], [-2.516, 3.564, 4.403], [0.005, 0.002, 4.403], [1.262, 4.449, 4.402], [-3.774, 4.453, 4.404], [0.002, 3.561, 4.404], [-1.255, 4.451, 4.403], [-2.516, 2.672, 5.66], [1.261, 1.78, 5.662], [-1.256, 1.781, 5.657], [-2.516, 6.233, 5.659], [0.003, 2.672, 5.662], [-1.258, 5.341, 5.658], [-2.514, 3.564, 6.917], [-3.775, 4.45, 6.917], [2.518, 3.562, 6.917], [1.262, 4.456, 6.916], [0.005, 3.564, 6.918], [-1.255, 4.453, 6.917], [-2.519, 6.232, 8.176], [1.26, 1.786, 8.175], [-1.258, 1.788, 8.175], [-2.518, 2.669, 8.175], [-1.261, 5.348, 8.174], [0.001, 2.669, 8.177], [-3.779, 4.425, 9.397], [-0.002, 0.016, 9.409], [1.262, 4.434, 9.401], [-1.259, 4.434, 9.402], [0.002, 3.585, 9.403], [-2.517, 3.581, 9.406], [-3.777, 5.036, 10.314], [-1.253, 1.466, 10.32], [-1.265, 5.034, 10.315], [-2.517, 6.549, 10.33], [-2.52, 2.979, 10.32], [0.008, 2.986, 10.319], [-2.553, 6.567, 12.987], [-3.815, 4.791, 13.17], [-0.052, 2.127, 14.468], [-2.543, 3.889, 14.467], [1.279, 3.858, 14.641], [-1.361, 5.724, 14.628], [-1.299, 3.009, 16.026], [-2.561, 6.571, 16.127], [-0.039, 4.788, 16.13], [-3.815, 4.788, 16.239], [1.211, 3.907, 17.8], [-1.287, 5.673, 17.732], [-2.547, 3.89, 17.774], [-0.051, 2.125, 17.77], [-1.296, 3.006, 19.367], [-3.828, 4.802, 19.427], [-2.567, 6.576, 19.385], [-0.034, 4.782, 19.392]]}, "structure_relaxed_in_r2scan": {"lattice_angstrom": [[2.518, 3.561, 0.0], [-5.035, 3.561, 0.0], [-2.821, 1.065, 35.591]], "species": ["Nb", "C", "C", "Nb", "Nb", "Nb", "C", "C", "Nb", "C", "H", "H", "H", "H", "H", "H", "C", "C", "C", "C", "C", "C", "C", "C", "C", "C", "C", "C", "C", "C", "C", "C", "C", "C", "C", "C", "C", "C", "C", "C", "C", "C", "C", "C", "C", "C", "C", "C", "C", "C", "C", "C", "C", "C", "C", "C", "C", "C", "C", "C", "C", "C", "C", "C", "C", "C", "C", "C", "C", "C", "C", "C", "C", "C", "C", "C", "C", "C", "C", "C", "C", "C", "C", "C", "C", "C", "C", "C", "C", "C", "C", "C", "C", "C", "C", "C", "C", "C", "C", "C", "C", "C", "C", "C", "C", "C", "H", "H", "H", "H", "H", "H", "C", "Nb", "C", "C", "Nb", "Nb", "Nb", "C", "C", "Nb", "Nb", "Nb", "C", "C", "Nb", "Nb", "C", "C"], "cartesian_positions_angstrom": [[-0.992, 1.042, -14.784], [-2.257, 4.606, -14.691], [0.277, 2.814, -14.672], [-3.507, 2.82, -14.6], [-3.558, 5.526, -13.17], [-0.939, 3.674, -13.171], [-4.762, 3.707, -13.023], [-2.267, 1.943, -13.016], [-0.998, 1.045, -11.725], [0.271, 2.818, -11.519], [-1.264, 5.022, -9.074], [-0.006, 2.989, -9.067], [-2.526, 2.991, -9.072], [-3.785, 5.033, -9.069], [-1.268, 1.474, -9.069], [-2.526, 6.538, -9.065], [-1.265, 4.433, -8.153], [-2.525, 3.582, -8.153], [-0.01, 3.576, -8.149], [-3.783, 4.435, -8.154], [-0.006, 0.019, -8.152], [1.25, 4.426, -8.148], [-2.524, 2.667, -6.925], [-1.265, 5.346, -6.925], [-1.264, 1.787, -6.924], [-2.524, 6.227, -6.922], [-0.004, 2.669, -6.919], [-3.783, 5.344, -6.922], [-5.04, 3.562, -5.663], [1.254, 4.45, -5.663], [-2.522, 3.56, -5.664], [-0.005, 3.562, -5.661], [-3.781, 4.45, -5.662], [-1.265, 4.451, -5.664], [-1.261, 1.782, -4.406], [-2.52, 6.231, -4.406], [1.257, 1.78, -4.405], [-0.002, 2.67, -4.405], [-2.521, 2.67, -4.406], [-1.262, 5.34, -4.406], [-2.518, 3.561, -3.147], [-1.259, 4.451, -3.147], [-2.518, 7.121, -3.147], [-3.777, 4.451, -3.147], [0.0, 3.561, -3.147], [-1.259, 0.89, -3.147], [-1.259, 5.341, -1.888], [-2.518, 2.67, -1.888], [-3.777, 5.341, -1.888], [-2.518, 6.231, -1.888], [-1.259, 1.78, -1.888], [0.0, 2.67, -1.888], [-2.518, 3.561, -0.629], [-1.259, 4.451, -0.629], [-2.518, 7.121, -0.629], [-3.777, 4.451, -0.629], [0.0, 3.561, -0.629], [1.259, 4.451, -0.629], [-1.259, 5.341, 0.629], [-2.518, 2.67, 0.629], [-3.777, 5.341, 0.629], [-2.518, 6.231, 0.629], [-1.259, 1.78, 0.629], [0.0, 2.67, 0.629], [-2.518, 3.561, 1.888], [-1.259, 4.451, 1.888], [-2.518, 7.121, 1.888], [-3.777, 4.451, 1.888], [0.0, 3.561, 1.888], [1.259, 4.451, 1.888], [-1.259, 5.341, 3.147], [-2.518, 2.67, 3.147], [-3.777, 5.341, 3.147], [-2.518, 6.231, 3.147], [-1.259, 1.78, 3.147], [0.0, 2.67, 3.147], [-2.52, 3.561, 4.406], [-0.002, 0.001, 4.405], [1.257, 4.45, 4.406], [-3.779, 4.45, 4.406], [-0.002, 3.562, 4.405], [-1.261, 4.45, 4.405], [-2.522, 2.67, 5.664], [1.254, 1.78, 5.664], [-1.263, 1.782, 5.663], [-2.522, 6.23, 5.662], [-0.004, 2.671, 5.664], [-1.263, 5.34, 5.663], [-2.523, 3.562, 6.921], [-3.783, 4.45, 6.922], [2.512, 3.56, 6.919], [1.254, 4.452, 6.921], [-0.004, 3.562, 6.922], [-1.263, 4.451, 6.921], [-2.522, 6.229, 8.179], [1.254, 1.787, 8.183], [-1.264, 1.785, 8.183], [-2.523, 2.668, 8.181], [-1.264, 5.345, 8.182], [-0.006, 2.669, 8.183], [-3.784, 4.426, 9.408], [-0.007, 0.016, 9.409], [1.256, 4.432, 9.411], [-1.264, 4.434, 9.414], [-0.004, 3.582, 9.412], [-2.522, 3.58, 9.412], [-3.781, 5.034, 10.33], [-1.26, 1.461, 10.331], [-1.266, 5.03, 10.329], [-2.524, 6.55, 10.328], [-2.523, 2.981, 10.327], [-0.004, 2.992, 10.332], [-2.553, 6.556, 12.859], [-3.803, 4.77, 13.067], [-0.039, 2.108, 14.364], [-2.534, 3.872, 14.36], [1.275, 3.85, 14.511], [-1.345, 5.702, 14.514], [-1.294, 2.996, 15.942], [-2.56, 6.562, 16.015], [-0.026, 4.77, 16.033], [-3.809, 4.774, 16.127], [1.23, 3.882, 17.674], [-1.301, 5.671, 17.632], [-2.537, 3.875, 17.663], [-0.045, 2.112, 17.682], [-1.298, 3.0, 19.261], [-3.803, 4.77, 19.302], [-2.568, 6.567, 19.27], [-0.024, 4.768, 19.253]]}}], "notes_on_the_results": {"notes": ["at hole barriers under 0.59 eV the Fermi level is inside r²SCAN's own valence band, whose holes may hold the barrier up"]}, "run_times": ["structure search with the learned potential PET-MAD, 2 runs (130 to 252 atoms): 1,033 to 1,514 s each on 16 vCPUs (AMD EPYC).", "r²SCAN relaxation in our DFT code, 2 runs (130 to 252 atoms): 196 to 521 s each on 16 vCPUs (AMD EPYC).", "r²SCAN single point in our DFT code, 2 runs (130 to 252 atoms): 132 to 764 s each on 16 vCPUs (AMD EPYC)."]}